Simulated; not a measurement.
{"formula": "C", "crystal": "diamond", "space_group": "Fd-3m", "property": "how much a point defect lowers the lattice thermal conductivity", "of": {"defect": "a vacancy on C's site", "site": "8a (0.125, 0.125, 0.125)", "charge": 2, "unpaired_electrons": 0, "masses_amu": {"C": 12.0}, "1e20_per_cm3_as_percent_of_the_atoms": 0.056}, "series": ["Defects on C's site in diamond, at a charge of +2, as scatterers of heat", "A vacancy on C's site in diamond, at each charge, as a scatterer of heat", "A vacancy on C's site in different crystals, at a charge of +2, as a scatterer of heat"], "method": {"programs": "VASP 6.6.1 for the forces, phono3py 4.13 for three-phonon scattering and the Boltzmann equation, FourPhonon 1.3 for four-phonon scattering, and our own scripts for the sum over the three lowest branches, isotope scattering (by Tamura's formula), relaxations, force constants and T-matrix", "steps": ["The defect was relaxed in r²SCAN from only 3 starting structures, which ended within 0.01 eV of each other, and the lowest was kept, so a lower structure may have been missed. Its charge and spin were chosen to give a closed shell, and we haven't checked that this charge is the stable one at any Fermi level.", "It was relaxed in r²SCAN in supercells of 64 and 216 sites, and from r²SCAN's structure in HSE06 and in PBEsol in 64, each at that method's own lattice constants, in a uniform background charge. Since one k-point can distort a defect in the small supercell, r²SCAN relaxed it there with 4 symmetric ones, and the force that one alone then leaves was taken out of the other two methods' relaxations. Its distances and stretching constants are given for the large supercell in r²SCAN, and for the small one in the other two.", "In each of those, force constants were calculated for the first neighbours of the vacant site, and for any far-moved or spin-bearing atoms and their neighbours, by moves of ±0.02 Å, with symmetry used for equivalent atoms. In r²SCAN's small supercell that was done for the nearest 16 atoms, out to about the second neighbours, and every method takes the outer ones' part from there. HSE06 and PBEsol take the change from the small supercell to the large one from r²SCAN. Further out, to about 7 Å, the change in the force constants comes from the defect's strain and the pure crystal's third-order constants.", "Each phonon's rate of scattering is the T-matrix's, which holds to all orders for one defect in an endless crystal (after Mingo and others, 2010). It's averaged over the defect's orientations, multiplied by the concentration, and added to the phonon's other rates. A rate that is given for a frequency is a weighted mean over the phonons within about 12% of it, each scaled to it as the fourth power (or within about 20% and as the square, for the pure crystal's). So near a sharp resonance it can be far from the rate at that very frequency. Mass and bonds interfere, so their separate parts don't add up to the whole. A resonance here is a frequency at which one scattering channel's phase shift rises through an odd multiple of π/2, where that channel scatters as strongly as it can. It may be sharp or very broad, and is counted only if the shift goes on by at least 0.1π before it falls back. The shifts are found with the crystal's spectrum smoothed over about 0.2% of its highest frequency, so a resonance that needs a sharper feature of that spectrum, such as a flat band's edge, isn't counted. In 200 tests on coarser grids of frequencies and wavevectors, 96% gave the same result within 3%. In the others the lowest resonance moved by up to 60%, or was found on only one grid.", "The pure crystal was relaxed in each method, at 0 K and with no thermal expansion. HSE06's was relaxed in r²SCAN with the hybrid's change in the forces and stress added, as found in a supercell of 64 atoms.", "Its harmonic force constants come from moving each atom by ±0.02 Å, in r²SCAN in a supercell of 216 atoms. HSE06's and PBEsol's are those, plus the method's own difference from r²SCAN in 64 atoms. Each supercell has one k-point, away from Γ, and a cutoff of 420 eV.", "Its third- and fourth-order constants were fitted to the forces in small, randomly shaken supercells, in r²SCAN and in PBEsol. HSE06 has no fit of its own. It takes r²SCAN's, with the third order multiplied by 1.06, the ratio of the two methods' cubic forces in one shaken supercell.", "The conductivity is the lattice's alone, with three-phonon, four-phonon and natural isotope scattering, and is a mean over directions unless one is named. Relaxation times were summed over a mesh of 29,791 wavevectors, except in the three lowest branches, which our own script summed over 6,000 distinct ones that crowd towards Γ. There the three- and four-phonon rates are interpolated, with the three-phonon ones near Γ calculated on meshes two and four times as fine. For longer waves than were calculated, both are taken to fall as the square of the frequency. What the full solution of the Boltzmann equation adds to the relaxation times' result was taken from a mesh of 9,261 wavevectors, and the tunnelling between branches was added."], "known_error": "This method missed our pass mark against measurements at 300 K. For 11 impurities that give few free carriers, r²SCAN's added thermal resistivity is typically off by a factor of 1.6, either way, where the mark was 1.5. The worst three are off by 2.5 to 3, and the conductivity itself typically by 22%. Of 21 pairs of their samples that differ clearly, 15 are in the right order. A twelfth impurity gave no result. It's much worse for dopants that give free carriers. For five in Si, 3C-SiC and GaN, the measured added resistivity is typically four times r²SCAN's, and can be far more, probably because the carriers' own scattering is left out. So these values aren't those of a crystal with that many free carriers. The change in the force constants is cut off beyond the nearest atoms, in every method alike. Against r²SCAN's own forces for a frozen sound wave, on ten dopants, that put the bonds' part of the scattering off by about 10% in the middle of the acoustic band, and by a typical factor of 1.5 (2.7 at worst) at the lowest frequencies tested, either way. Against published calculations of 12 defects, r²SCAN's added resistivity is within 40% for nine. For three shallow dopants it's about two to four times smaller than theirs, which we haven't explained."}, "results": {"r²SCAN": {"mean_conductivity_at_300_K_without_free_carriers_W_per_m_K": {"pure": 2250, "1e17 per cm³": 2240, "1e18 per cm³": 2110, "1e19 per cm³": 1450, "1e20 per cm³": 590, "1e21 per cm³": 212}, "defects_per_cm3_that_lower_it_by": {"a tenth": 1.7e+18, "half": 2.1e+19}, "with_1e20_defects_per_cm3": {"fall_at_300_K_percent": 74, "added_thermal_resistivity_at_300_K_m_K_per_kW": 1.2, "other_conductivities_W_per_m_K": {"at 200 K": {"pure": 4770, "with_defects": 1190}, "at 400 K": {"pure": 1540, "with_defects": 453}, "at 600 K": {"pure": 964, "with_defects": 370}, "with boundaries that limit free paths to 20 nm, at 300 K": {"pure": 77.9, "with_defects": 58.0}, "with boundaries that limit free paths to 100 nm, at 300 K": {"pure": 314, "with_defects": 143}, "with boundaries that limit free paths to 1000 nm, at 300 K": {"pure": 1220, "with_defects": 294}}, "below_which_half_of_the_heat_is_carried_by_relaxation_times_at_300_K": {"frequency_THz": {"pure": 14}, "free_path_nm": {"pure": 500}}, "mean_scattering_rates_of_phonons_at_300_K_per_ns": {"4 THz": {"by_the_defects": 0.63, "in_the_pure_crystal": 4.3}, "6 THz": {"by_the_defects": 3.5, "in_the_pure_crystal": 8.7}, "8 THz": {"by_the_defects": 12, "in_the_pure_crystal": 13}, "12 THz": {"by_the_defects": 100, "in_the_pure_crystal": 19}, "16 THz": {"by_the_defects": 230, "in_the_pure_crystal": 21}, "24 THz": {"by_the_defects": 140, "in_the_pure_crystal": 40}}}, "lowest_resonance": {"frequency_THz": 19}, "the_neighbours_of_the_empty_site": [{"to": "4 C", "distance_Å": 1.69}], "C's_neighbours_in_the_pure_crystal": [{"to": "4 C", "distance_Å": 1.54, "stretching_constant_eV_per_Å2": 13.8}]}, "HSE06": {"mean_conductivity_at_300_K_without_free_carriers_W_per_m_K": {"pure": 2510, "1e17 per cm³": 2490, "1e18 per cm³": 2340, "1e19 per cm³": 1590, "1e20 per cm³": 647, "1e21 per cm³": 227}, "defects_per_cm3_that_lower_it_by": {"a tenth": 1.6e+18, "half": 2e+19}, "with_1e20_defects_per_cm3": {"fall_at_300_K_percent": 74, "added_thermal_resistivity_at_300_K_m_K_per_kW": 1.1, "other_conductivities_W_per_m_K": {"at 200 K": {"pure": 5440, "with_defects": 1280}, "at 400 K": {"pure": 1700, "with_defects": 496}, "at 600 K": {"pure": 1060, "with_defects": 406}, "with boundaries that limit free paths to 20 nm, at 300 K": {"pure": 79.3, "with_defects": 59.3}, "with boundaries that limit free paths to 100 nm, at 300 K": {"pure": 323, "with_defects": 147}, "with boundaries that limit free paths to 1000 nm, at 300 K": {"pure": 1300, "with_defects": 302}}, "below_which_half_of_the_heat_is_carried_by_relaxation_times_at_300_K": {"frequency_THz": {"pure": 14}, "free_path_nm": {"pure": 580}}, "mean_scattering_rates_of_phonons_at_300_K_per_ns": {"4 THz": {"by_the_defects": 0.66, "in_the_pure_crystal": 3.3}, "6 THz": {"by_the_defects": 3.7, "in_the_pure_crystal": 6.9}, "8 THz": {"by_the_defects": 14, "in_the_pure_crystal": 11}, "12 THz": {"by_the_defects": 120, "in_the_pure_crystal": 17}, "16 THz": {"by_the_defects": 230, "in_the_pure_crystal": 19}, "24 THz": {"by_the_defects": 140, "in_the_pure_crystal": 38}}}, "lowest_resonance": {"frequency_THz": 15}, "the_neighbours_of_the_empty_site": [{"to": "4 C", "distance_Å": 1.69}], "C's_neighbours_in_the_pure_crystal": [{"to": "4 C", "distance_Å": 1.53, "stretching_constant_eV_per_Å2": 15.6}]}, "PBEsol": {"mean_conductivity_at_300_K_without_free_carriers_W_per_m_K": {"pure": 2220, "1e17 per cm³": 2210, "1e18 per cm³": 2090, "1e19 per cm³": 1450, "1e20 per cm³": 592, "1e21 per cm³": 207}, "defects_per_cm3_that_lower_it_by": {"a tenth": 1.8e+18, "half": 2.2e+19}, "with_1e20_defects_per_cm3": {"fall_at_300_K_percent": 73, "added_thermal_resistivity_at_300_K_m_K_per_kW": 1.2, "other_conductivities_W_per_m_K": {"at 200 K": {"pure": 4770, "with_defects": 1180}, "at 400 K": {"pure": 1510, "with_defects": 456}, "at 600 K": {"pure": 934, "with_defects": 370}, "with boundaries that limit free paths to 20 nm, at 300 K": {"pure": 79.5, "with_defects": 59.3}, "with boundaries that limit free paths to 100 nm, at 300 K": {"pure": 319, "with_defects": 146}, "with boundaries that limit free paths to 1000 nm, at 300 K": {"pure": 1210, "with_defects": 297}}, "below_which_half_of_the_heat_is_carried_by_relaxation_times_at_300_K": {"frequency_THz": {"pure": 14}, "free_path_nm": {"pure": 490}}, "mean_scattering_rates_of_phonons_at_300_K_per_ns": {"4 THz": {"by_the_defects": 0.7, "in_the_pure_crystal": 4.1}, "6 THz": {"by_the_defects": 3.8, "in_the_pure_crystal": 8.2}, "8 THz": {"by_the_defects": 14, "in_the_pure_crystal": 13}, "12 THz": {"by_the_defects": 110, "in_the_pure_crystal": 19}, "16 THz": {"by_the_defects": 220, "in_the_pure_crystal": 22}, "24 THz": {"by_the_defects": 140, "in_the_pure_crystal": 42}}}, "lowest_resonance": {"frequency_THz": 18}, "the_neighbours_of_the_empty_site": [{"to": "4 C", "distance_Å": 1.69}], "C's_neighbours_in_the_pure_crystal": [{"to": "4 C", "distance_Å": 1.54, "stretching_constant_eV_per_Å2": 14.2}]}}, "agreement": "At 300 K, 1e20 of these defects per cm³ lower the mean conductivity by 74% in r²SCAN, 74% in HSE06 and 73% in PBEsol. So the methods agree closely on the added resistivity, whose largest value is 1.09 times the smallest. The lowest resonance is at 19 THz in r²SCAN, 15 THz in HSE06 and 18 THz in PBEsol.", "structure": {"host": {"cell_in_Å": {"r²SCAN": {"a": 3.561}, "HSE06": {"a": 3.543}, "PBEsol": {"a": 3.555}}, "sites_in_r²SCAN": [["C", "8a", 0.125, 0.125, 0.125]], "origin_choice": 2, "starting_structure": "a measured one from the Crystallography Open Database"}, "nearby_atoms_in_r²SCAN_in_Å_from_the_empty_site_with_x_along_a_and_y_in_the_plane_of_a_and_b": [["C", 0.98, -0.98, 0.98], ["C", 0.98, 0.98, -0.98], ["C", -0.98, 0.98, 0.98], ["C", -0.98, -0.98, -0.98], ["C", 0.01, 1.77, 1.77], ["C", 0.0, -1.77, -1.77], ["C", -1.77, -1.77, 0.0], ["C", -1.77, -0.01, 1.77], ["C", 1.77, 1.77, 0.0], ["C", 1.77, 0.0, -1.77], ["C", 0.0, 1.77, -1.77], ["C", -1.77, 0.0, -1.77], ["C", -1.77, 1.77, -0.01], ["C", 0.0, -1.77, 1.77], ["C", 1.77, -1.77, 0.0], ["C", 1.77, 0.0, 1.77]]}, "notes": {"on all the methods": ["These values are for this defect alone, spread at random, with no clusters or precipitates. The higher concentrations may be far more than the crystal can dissolve.", "A charged defect comes with free carriers or with other defects that balance its charge, and their own scattering is left out, as is any heat that carriers conduct. For a shallow dopant, the free carriers can scatter more than the dopant does.", "Spin–orbit coupling is left out.", "In r²SCAN, the added resistivity at 1e20 per cm³ changes by 0.94% without the finest mesh of wavevectors, by relaxation times, and by 12% if the second neighbours' own force constants come from the strain alone.", "In the small supercell, one k-point leaves a force of up to 0.29 eV/Å in r²SCAN on the structure that was relaxed with several. So the defect feels its periodic images strongly there, and the other methods' differences from r²SCAN are less sure.", "The pure crystal's own force constants and scattering rates were calculated once beforehand, in 65 core-hours, which the runs below leave out.", "VASP prints its BRMIX warning once in a charged cell's first, rough run, since that starts from neutral atoms' density. That one is harmless."]}, "run_times": ["r²SCAN relaxation in VASP, 3 runs (63 atoms): 158 to 276 s each on 32 vCPUs (AMD EPYC, Intel Xeon).", "r²SCAN relaxation in VASP, 2 runs (63 to 215 atoms): 26 to 534 s each on 16 vCPUs (AMD EPYC).", "r²SCAN force constants in VASP, 2 runs (63 to 215 atoms): 147 to 975 s each on 16 vCPUs (AMD EPYC, Intel Xeon).", "the change in the force constants, and the supercell's stability, 4 runs: 2 to 3 s each on 4 vCPUs (AMD EPYC).", "the T-matrix, and the Boltzmann equation in phono3py, 3 runs: 284 to 358 s each on 16 vCPUs (AMD EPYC, Intel Xeon).", "the scattering's phase shifts, for any resonances, 3 runs: 101 to 121 s each on 16 vCPUs (AMD EPYC).", "HSE06 relaxation in VASP (63 atoms): 133 s on 16 vCPUs (AMD EPYC).", "HSE06 force constants in VASP (63 atoms): 232 s on 16 vCPUs (AMD EPYC).", "PBEsol relaxation in VASP (63 atoms): 30 s on 16 vCPUs (AMD EPYC).", "PBEsol force constants in VASP (63 atoms): 58 s on 16 vCPUs (AMD EPYC)."]}